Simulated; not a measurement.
{"formula": "Na3Cr3SiSe8", "space_group": "R-3m", "property": "magnetic ordering temperature, exchange couplings and magnons", "method": {"name": "r²SCAN fit to collinear orders' energies, with a classical Monte Carlo", "program": "The DFT code and UppASD 6.0.2", "known_error": "On insulators in our tests, it came within a quarter of the measured ordering temperature for 8 of 17, and was mostly too high."}, "notes": ["These values belong to the calculated collinear order, which may well not be the real one, and another order would have others.", "The couplings are from the energies of collinear orders, with the relaxed crystal held. 11 runs were made, in cells of up to 30 atoms. The k-meshes have 32 to 64 points. The order's distortion, which is averaged out of the structure, is left out of these runs too. It lowers the calculated order, so the model can understate that order's stability and its ordering temperature.", "The model leaves out anisotropy, which can hold a collinear order against a small gain.", "The Curie–Weiss temperature is much rougher than an ordering temperature, and can have the wrong sign where couplings compete.", "A coupling's neighbours are the number of such pairs that an atom of its first site has, on average.", "With the same couplings, quantum spins S would have mean-field and Curie–Weiss temperatures (S + 1)/S times as large as these classical ones.", "For Cr, Mn, Fe and Ni, r²SCAN's couplings are about 1.2 to 2.2 times too strong (judging by Alaei et al., arXiv:2504.15764). Classical spins order too low, which partly hides that in the temperature.", "The remaining notes are on the crystal's structure and ground state.", "r²SCAN can choose the wrong magnetic order, or give one to a crystal that really has none."], "caution": "Some of these results are doubtful; see the notes after them.", "values": {"neel_temperature_K": null, "mean_field_temperature_K": null, "curie_weiss_temperature_K": 52, "model_keeps_the_order": false, "magnon_bandwidth_meV": null, "mean_spins_with_what_they_induce_μB": {"Cr": 3.0}, "chief_couplings": [{"pair": "Cr–Cr", "distance_Å": 3.68, "neighbours": 4, "spins": "33% opposed", "J_meV": 8.7}, {"pair": "Cr–Cr", "distance_Å": 6.37, "neighbours": 4, "spins": "67% opposed", "J_meV": -2.4}, {"pair": "Cr–Cr", "distance_Å": 7.36, "neighbours": 6, "spins": "67% opposed", "J_meV": -1.9}]}, "structure": {"cell": {"a": 7.36, "c": 20.841}, "sites": [["Na", "9d", 0.5, 0, 0.5], ["Cr", "9e", 0.5, 0, 0], ["Si", "3a", 0, 0, 0], ["Se", "6c", 0, 0, 0.2659], ["Se", "18h", 0.1628, 0.8372, 0.0659]], "relaxed_in": "r²SCAN", "starting_structure": "a calculated one from the Alexandria database"}, "ground_state": {"method": "r²SCAN", "program": "dft", "energy_above_hull_meV_per_atom": 19, "magnetic_order": "antiferromagnetic"}, "notes_on_the_results": {"notes": ["They are fitted to E = −Σ J e·e over pairs of unit vectors, so a positive J favours parallel spins. There are 5 couplings, out to 7.4 Å, which take in those of longer bonds. Of the couplings, 1 is too small to tell from none, and taken as none. The fit misses the energies by 0.18 meV per spin, where those energies span 20 meV per spin.", "All of one atom's couplings add up to: Cr +18.8 meV. In such a sum each counts as positive where it favours this order. In the model, parallel spins lie 2.6 meV per spin above this order, with the structure held.", "Cooled in UppASD, the model ends in a spiral or canted state, 3.7 meV per spin below this order. That gain is 28.2% of the cooled state's energy. In that state the Cr–Cr pairs at 3.68 Å that are opposed in this order have a mean cosine of +0.50, and the Cr–Cr pairs at 3.68 Å that are parallel in this order have a mean cosine of +0.50.", "In a classical Monte Carlo (UppASD) the cooled state orders at 20 K, against 101 K in mean field. Since that state isn't the collinear order that was calculated, neither of its temperatures is given as a value. In one direction its order has next to no stiffness, since its layers or chains are hardly coupled or since couplings cancel, and a lone layer or chain of such spins never quite orders. So the Monte Carlo's figure is only an estimate: the temperature at which the order spreads across the finite sample that was simulated, or across one of its layers. Whether and where the real crystal orders would depend on its anisotropy and on quantum fluctuations, which are left out.", "The remaining notes are on the crystal's structure and ground state.", "In its magnetic order, a distortion strains the crystal by up to 0.2% and shifts atoms by up to 0.02 Å, which is averaged out in the structure that is given.", "Without a U, the gap in r²SCAN of a compound with moments on an open d shell can be several times too narrow."]}, "run_times": {"this_property": ["r²SCAN single point, 10 runs (spin-polarised): from 19 s (30 atoms, 32 k-points) to 58 s (30 atoms, 36 k-points) on 16 vCPUs (Intel Xeon), summing to 5.1 min.", "r²SCAN single point (15 atoms, 4×4×4 k-mesh, spin-polarised): 34 s on 4 vCPUs (Intel Xeon).", "UppASD, classical Heisenberg Monte Carlo temperature scan with the model's ground state (6 spins and 42 couplings per cell, supercells of some thousands of spins): 69 s on 16 vCPUs (AMD EPYC).", "Together these used 1.7 vCPU-hours."]}}